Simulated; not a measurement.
{"formula": "YBi2S4Cl", "space_group": "C2/m", "property": "one free layer's structure and bands, and the energy to peel it off the crystal", "method": {"name": "r²SCAN+rVV10, with HSE06 for the gap that is marked so", "program": "dft", "known_error": "In our tests its exfoliation energies lay within the wide scatter of measurements for three crystals and 35% under the one measurement for a fourth, the gaps of 11 monolayers were on average a fifth narrower than tunnelling spectra give on a substrate (which itself narrows them), and the ionisation energies of three dichalcogenides were within 0.15 eV of the usual values on a substrate, so that with the narrow gaps their affinities came out 0.4 to 0.6 eV too large, while wide-gap BN's ionisation energy was 1.5 eV too small. Those tests were all without HSE06."}, "notes": ["Energies are for each Å² that the layer has in the crystal.", "X lies along the layer's a, and Y along its b.", "The layer's other figures leave out spin–orbit coupling.", "The layer was relaxed with about 14 Å of vacuum between its images, keeping its symmetry, and wasn't tested for distortions or unstable vibrations.", "The space group and the ground state are the bulk crystal's, as are the sizes of the errors in the later notes, though their warnings about the method hold for the layer too.", "The remaining notes are on the crystal's structure and ground state.", "Without spin–orbit coupling, the gap in r²SCAN+rVV10 of a compound of Pb, Bi or Po can be far wider than the real one, as it is in PbTe and Bi₂Te₃.", "With spin–orbit coupling a gap in r²SCAN+rVV10 is usually too narrow, so it needn't be nearer the real one than the gap without."], "caution": "Some of these results are doubtful; see the notes after them.", "values": {"exfoliation_energy_meV_per_Å2": null, "exfoliation_energy_without_relaxing_the_layer_meV_per_Å2": 44.9, "layer_band_gap_eV": null, "layer_spacing_in_the_crystal_Å": 4.05, "shortest_contact_between_layers_Å": 3.12}, "structure": {"free_layer": {"layer_group_in_its_standard_setting": "p2/m11", "cell": {"a": 3.991, "b": 10.24, "gamma": 90.0}, "columns": ["element", "x", "y", "height_Å"], "atoms": [["Y", 0.0, 0.0, 0.0], ["Bi", 0.5, 0.2969, -1.105], ["Bi", 0.5, 0.7031, 1.105], ["S", 0.0, 0.1618, -2.205], ["S", 0.5, 0.8411, -0.984], ["S", 0.5, 0.1589, 0.984], ["S", 0.0, 0.8382, 2.205], ["Cl", 0.0, 0.5, 0.0]], "relaxed_in": "r²SCAN+rVV10"}, "bulk_crystal": {"cell": {"a": 12.701, "b": 3.965, "c": 8.414, "beta": 114.09}, "sites": [["Y", "2a", 0, 0, 0], ["Bi", "4i", 0.2065, 0, 0.7189], ["S", "4i", 0.1669, 0, 0.3282], ["S", "4i", 0.3713, 0, 0.0549], ["Cl", "2d", 0, 0.5, 0.5]], "relaxed_in": "r²SCAN+rVV10", "starting_structure": "a calculated one from the Open Quantum Materials Database"}}, "ground_state": {"method": "r²SCAN+rVV10", "program": "dft", "energy_above_hull_meV_per_atom": 43, "magnetic_order": "none"}, "notes_on_the_results": {"notes": ["The state of the free layer is in doubt, since its cell was still changing at our limit on its steps. So the relaxed layer's figures are unreliable, and none is given as a value. Its structure is given as its runs left it.", "The layer changes its shape when it's freed, with atoms moving by up to 1.2 Å.", "The layer's gap comes out indirect, with its valence top at Γ and its conduction bottom at Y, but by under 0.1 eV, too little for the method to settle.", "In HSE06, by the DFT code, at the same positions and without spin–orbit coupling, the layer's gap is 2.65 eV, direct or nearly so. The crystal's gap in HSE06 is 2.45 eV.", "In the DFT code's r²SCAN+rVV10, the layer's gap is 1.92 eV with spin–orbit coupling and 2.26 eV without.", "The shortest contact between the crystal's layers is Bi–S, which may be partly a chemical bond, unlike those in the van der Waals crystals of our tests.", "The longer bonds between the layers would make the crystal count as three-dimensional if all were about 0.1 Å shorter, so calling it layered says little about how firmly the layers hold."]}, "run_times": {"this_property": ["r²SCAN+rVV10 single point, 20 runs (8 atoms): from 6 s to 15 s (both of those: 84 k-points) on 4 vCPUs, summing to 3.9 min.", "r²SCAN+rVV10 relaxation in a fixed cell, 3 runs (8 atoms, 12 k-points, cell with vacuum): from 6 s (6 steps) to 9 s (5 steps) on 16 vCPUs, summing to 22 s.", "r²SCAN+rVV10 relaxation in a fixed cell, 8 runs (8 atoms, 12 k-points, cell with vacuum): from 14 s (7 steps) to 29 s (6 steps) on 4 vCPUs, summing to 3.1 min.", "r²SCAN+rVV10 single point with band energies, 4 runs (8 atoms, cell with vacuum): from 7 s (16 k-points, bands at 53 k-points) to 11 s (18 k-points, bands at 53 k-points) on 16 vCPUs, summing to 35 s.", "r²SCAN+rVV10 single point with band energies, 2 runs (8 atoms, bands at 10 k-points, cell with vacuum): 15 s (18 k-points) and 18 s (16 k-points) on 4 vCPUs (Intel Xeon).", "HSE06 single point with band energies (8 atoms, 18 k-points, bands at 2 k-points, cell with vacuum): 9 s on 32 vCPUs (AMD EPYC).", "HSE06 single point with band energies (8 atoms, 60 k-points, bands at 4 k-points): 17 s on 16 vCPUs (Intel Xeon).", "r²SCAN+rVV10+SOC single point with band energies, 2 runs (8 atoms, 10 k-points, cell with vacuum): 9 s (with a search for the band edges over many further k-points) and 18 s (bands at 12 k-points) on 16 vCPUs.", "Together these used 62 vCPU-minutes."]}}